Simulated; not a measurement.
{"formula": "CdAlBiTe", "space_group": "R3m", "property": "band gap", "method": {"name": "HSE06, without phonons or spin–orbit coupling, but for the values that name the coupling", "program": "dft", "known_error": "In our tests on 56 compounds of Tl, Pb or Bi, HSE06 without spin–orbit coupling missed the measured gap by 0.5 eV on average, and was usually too wide."}, "notes": ["The change that spin–orbit coupling makes to the gap is from HSE06 made self-consistent with it.", "The gap with the coupling is the one to compare with measurement.", "In our tests on 16 gaps under 4 eV, HSE06 with the coupling was 0.2 eV narrower than measured on average, and it can be 1 eV narrower in an ionic crystal."], "caution": "Some of these results are doubtful; see the notes after them.", "structure": {"cell": {"a": 4.522, "c": 22.387}, "sites": [["Cd", "3a", 0, 0, 0], ["Al", "3a", 0, 0, 0.4989], ["Bi", "3a", 0, 0, 0.1271], ["Te", "3a", 0, 0, 0.6175]], "relaxed_in": "r²SCAN+rVV10", "starting_structure": "a calculated one, made by putting other elements into a structure from the Materials Project or the Crystallography Open Database and relaxing it with the learned potential PET-OMat"}, "values": {"band_gap_eV": 0.65, "gap_type": "direct", "valence_top_at": "Γ", "conduction_bottom_at": "Γ", "least_direct_gap_eV": 0.65, "band_gap_with_spin_orbit_eV": 0.09, "least_direct_gap_with_spin_orbit_eV": 0.09}, "ground_state": {"method": "r²SCAN+rVV10", "program": "dft", "energy_above_hull_meV_per_atom": 13, "band_gap_eV": 0.44, "band_gap_with_spin_orbit_eV": 0.0, "magnetic_order": "none"}, "notes_on_the_results": {"notes": ["In so narrow a gap the coupling may have inverted the bands, which this calculation doesn't check."]}, "run_times": {"this_property": ["HSE06 single point (4 atoms, 108 k-points): 15 s on 16 vCPUs (AMD EPYC).", "HSE06+SOC single point with band energies, 3 runs (4 atoms, 108 k-points): from 86 s (bands at 1 k-point) to 2.7 min (bands at 3 k-points) on 16 vCPUs, summing to 6.3 min.", "Together these used 1.8 vCPU-hours."]}}